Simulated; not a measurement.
{"material": "amorphous Al₀.₉Si₀.₁O₁.₅₅ on Si", "family": "amorphous insulators on silicon, germanium and other cubic channels", "design": {"channel": "Si", "host": "Al", "guest": "Si", "share": 0.1, "nitrogen": 0}, "what": "one periodic stack of amorphous Al₀.₉Si₀.₁O₁.₅₅ and Si(001), with two interfaces", "formula": "Al48O98Si93", "method": "A stack is periodic, with two abrupt interfaces on Si(001), and has no native oxide, interlayer, hydrogen or fixed charge. The insulator has just enough extra anions to take the electrons of the faces' cut bonds. The insulator was melted and quenched between the faces by the learned potential PET-MAD, with every mass set to 25 u, under restraints that keep the channel whole, its back bonds free of anions, the anions apart and the film unpolarised. Then r²SCAN relaxed it for up to about eight steps at one k-point, with the channel's inner planes held, and lined up the two sides by the potentials at their atoms. The insulator's edges are medians over 6 cells of the glass alone, which PET-MAD quenched and r²SCAN relaxed. They are from PBE0 with 1/ε∞ of exact exchange, in one snapshot of PET-MAD's zero-point and 300 K vibrations. The channel's edges are HSE06's at r²SCAN's lattice, with the valence edge raised as spin–orbit coupling raises r²SCAN's. The code is our DFT code, but for the channel's lattice and spin–orbit shift and the glass's ε∞, which are VASP's.", "check_against_measurements": {"summary": "This method failed its check, against internal photoemission from one group on 12 channels and photoemission from seven groups on silicon. Between channels, a change in the insulator's conduction edge over the channel's valence edge was 0.68 eV off (root mean square), where 0.5 was allowed and predicting no change gives 0.70. A change of insulator was 0.69 eV off for electrons, against 0.64, and 0.87 for holes, against 0.92. Without silica, both were about twice as far off as predicting no change. Against internal photoemission, the conduction edges of insulators other than silica lay 0.5 eV too low on silicon, on average, and 0.5 eV too high on germanium. Barriers for holes were 0.7 eV too high on average, and Al₂O₃'s and HfO₂'s on silicon 0.9 to 2.3 eV too high. Nine of the alloy channels weren't compared, SiGe among them. The channel's gap, which the barrier for electrons subtracts, is unchecked, as are the density, the permittivity and the bonds.", "properties": {}}, "caveats": ["The potential feels no long-range field, and it sets where the ions near the interface end up, and so the interface's dipole. Melting eight pairs again in r²SCAN moved their mean barriers by up to 0.7 eV, and the standard errors leave that out.", "A stack has a gap if r²SCAN gives it over 0.3 eV at its one k-point. The others are averaged in, and the mean is unsound if they are the majority.", "By our own rule, a cell is partly crystallised if its cations' strongest Bragg peak is over half a perfect crystal's. Glassy ones have 0.15 to 0.4 of it, and some lie between.", "The hybrid's gaps of these glasses can miss those of real films by about 2 eV either way. Silica's is 9.9 eV against a measured 8.9 (Afanas'ev and Stesmans, 2000)."], "why_null": "On silicon, melts by this potential put the conduction edges of Al₂O₃, AlN and ZrO₂ 0.9 to 1.7 eV below those from internal photoemission, so such melts' barriers are left null where the cations are mostly Al or mostly Zr.", "against_photoemission": "This very pair wasn't compared. In the check's Al₂O₃ on Si, the insulator's conduction edge over the channel's valence edge is 1.37 eV below the median of 4 series of measurements (whose values span 0.6 eV), and the barrier for holes is 1.87 eV above the median of 6 series of measurements (whose values span 1.0 eV). This design may miss by another amount.", "this_stack": {"electron_barrier_ev": null, "hole_barrier_ev": null, "r2scan_gap_at_one_k_point_ev": 1.252}, "mean_of_all_stacks": {"electron_barrier_ev": null, "hole_barrier_ev": null, "percent_with_a_gap": 100.0}, "partly_crystallised": false, "strongest_bragg_peak_of_the_cations": 0.285, "mean_atom_of_the_channel_faces": {"bonds_to_insulator_anions": 2.0, "bonds_to_insulator_cations": 0.0, "bonds_along_the_face": 0.0, "share_with_under_four_bonds": 0.0}, "largest_force_left_ev_angstrom": 0.106, "quench_ps": 14.1, "structure_from_learned_potential": {"lattice_angstrom": [[10.88, 0.0, 0.0], [0.0, 10.88, 0.0], [0.0, 0.0, 31.735]], "sites_fractional": [["Si", 0.0307, 0.0115, 0.4275], ["Si", 0.2285, 0.2284, 0.4367], ["Si", 0.0214, 0.5137, 0.4302], ["Si", 0.2341, 0.7156, 0.4286], ["Si", 0.5235, 0.0078, 0.4342], ["Si", 0.7293, 0.2142, 0.42], ["Si", 0.5234, 0.5035, 0.4295], ["Si", 0.7259, 0.7229, 0.4259], ["Si", 0.1249, 0.3653, 0.3891], ["Si", 0.3754, 0.121, 0.3926], ["Si", 0.1367, 0.8689, 0.3862], ["Si", 0.3756, 0.6093, 0.3869], ["Si", 0.6258, 0.369, 0.3836], ["Si", 0.8814, 0.1103, 0.3832], ["Si", 0.6239, 0.8734, 0.3865], ["Si", 0.8767, 0.619, 0.3873], ["Si", 0.9982, 0.2494, 0.3433], ["Si", 0.2556, 0.0004, 0.3444], ["Si", 0.0003, 0.7506, 0.3443], ["Si", 0.2468, 0.4922, 0.3438], ["Si", 0.4931, 0.2455, 0.3442], ["Si", 0.7489, 0.9934, 0.3419], ["Si", 0.4958, 0.7461, 0.3444], ["Si", 0.7516, 0.4977, 0.3427], ["Si", 0.125, 0.125, 0.3], ["Si", 0.375, 0.375, 0.3], ["Si", 0.125, 0.625, 0.3], ["Si", 0.375, 0.875, 0.3], ["Si", 0.625, 0.125, 0.3], ["Si", 0.875, 0.375, 0.3], ["Si", 0.625, 0.625, 0.3], ["Si", 0.875, 0.875, 0.3], ["Si", 0.0, 0.0, 0.2571], ["Si", 0.25, 0.25, 0.2571], ["Si", 0.0, 0.5, 0.2571], ["Si", 0.25, 0.75, 0.2571], ["Si", 0.5, 0.0, 0.2571], ["Si", 0.75, 0.25, 0.2571], ["Si", 0.5, 0.5, 0.2571], ["Si", 0.75, 0.75, 0.2571], ["Si", 0.125, 0.375, 0.2143], ["Si", 0.375, 0.125, 0.2143], ["Si", 0.125, 0.875, 0.2143], ["Si", 0.375, 0.625, 0.2143], ["Si", 0.625, 0.375, 0.2143], ["Si", 0.875, 0.125, 0.2143], ["Si", 0.625, 0.875, 0.2143], ["Si", 0.875, 0.625, 0.2143], ["Si", 0.0, 0.25, 0.1714], ["Si", 0.25, 0.0, 0.1714], ["Si", 0.0, 0.75, 0.1714], ["Si", 0.25, 0.5, 0.1714], ["Si", 0.5, 0.25, 0.1714], ["Si", 0.75, 0.0, 0.1714], ["Si", 0.5, 0.75, 0.1714], ["Si", 0.75, 0.5, 0.1714], ["Si", 0.125, 0.125, 0.1286], ["Si", 0.375, 0.375, 0.1286], ["Si", 0.125, 0.625, 0.1286], ["Si", 0.375, 0.875, 0.1286], ["Si", 0.625, 0.125, 0.1286], ["Si", 0.875, 0.375, 0.1286], ["Si", 0.625, 0.625, 0.1286], ["Si", 0.875, 0.875, 0.1286], ["Si", 0.999, 0.0002, 0.0839], ["Si", 0.2506, 0.2462, 0.0861], ["Si", 0.9956, 0.505, 0.0887], ["Si", 0.2529, 0.75, 0.0878], ["Si", 0.5013, 0.0101, 0.0828], ["Si", 0.7392, 0.2576, 0.085], ["Si", 0.5054, 0.5031, 0.0857], ["Si", 0.7528, 0.7533, 0.0826], ["Si", 0.1262, 0.3836, 0.05], ["Si", 0.3728, 0.1368, 0.037], ["Si", 0.13, 0.8656, 0.0434], ["Si", 0.3918, 0.6419, 0.0455], ["Si", 0.6246, 0.3883, 0.0378], ["Si", 0.8722, 0.1398, 0.0447], ["Si", 0.6423, 0.8977, 0.0397], ["Si", 0.8849, 0.6232, 0.0408], ["Si", 0.9832, 0.2862, 0.0073], ["Si", 0.2682, 0.9735, 0.0009], ["Si", 0.054, 0.6993, 0.0006], ["Si", 0.2602, 0.5065, 0.0123], ["Si", 0.4607, 0.306, 0.9956], ["Si", 0.7721, 0.0279, 0.991], ["Si", 0.4949, 0.7925, 0.0017], ["Si", 0.7806, 0.4895, 0.9939], ["O", 0.8815, 0.9174, 0.8296], ["O", 0.9145, 0.2172, 0.5256], ["O", 0.1572, 0.2794, 0.8047], ["O", 0.9888, 0.5544, 0.6826], ["O", 0.7358, 0.2713, 0.8885], ["O", 0.6653, 0.0672, 0.8055], ["O", 0.4643, 0.1933, 0.6841], ["O", 0.8842, 0.38, 0.9831], ["O", 0.8084, 0.7721, 0.8993], ["O", 0.7551, 0.9987, 0.508], ["Al", 0.418, 0.07, 0.8538], ["Al", 0.6785, 0.2035, 0.8371], ["O", 0.997, 0.4491, 0.7715], ["O", 0.7766, 0.9881, 0.74], ["Al", 0.8263, 0.0362, 0.7914], ["O", 0.4702, 0.6843, 0.6947], ["O", 0.9234, 0.8226, 0.5441], ["O", 0.7688, 0.7562, 0.4759], ["Al", 0.3128, 0.2118, 0.7012], ["Al", 0.8606, 0.8858, 0.4997], ["Al", 0.1287, 0.6328, 0.6624], ["O", 0.3804, 0.882, 0.9843], ["O", 0.7393, 0.5554, 0.9503], ["O", 0.6884, 0.274, 0.5268], ["O", 0.2174, 0.6373, 0.6142], ["O", 0.0585, 0.202, 0.9748], ["O", 0.2624, 0.8916, 0.7841], ["O", 0.3362, 0.7833, 0.5537], ["Al", 0.4719, 0.8538, 0.701], ["O", 0.27, 0.0075, 0.611], ["O", 0.9345, 0.1426, 0.7617], ["Al", 0.4671, 0.5881, 0.5581], ["Al", 0.9473, 0.4292, 0.7182], ["O", 0.2116, 0.2264, 0.6596], ["Si", 0.029, 0.4949, 0.5288], ["Al", 0.6204, 0.1976, 0.9208], ["O", 0.6091, 0.3516, 0.6413], ["O", 0.3502, 0.4087, 0.987], ["O", 0.1253, 0.1189, 0.4456], ["Al", 0.0028, 0.28, 0.5642], ["O", 0.4809, 0.9331, 0.4761], ["O", 0.9301, 0.6847, 0.6138], ["O", 0.6256, 0.1207, 0.4426], ["O", 0.3692, 0.6443, 0.8401], ["O", 0.0332, 0.8936, 0.7505], ["O", 0.3108, 0.2516, 0.5695], ["Al", 0.2363, 0.919, 0.6626], ["Al", 0.6633, 0.366, 0.7444], ["O", 0.5625, 0.5595, 0.7994], ["O", 0.9332, 0.3877, 0.8441], ["Al", 0.6941, 0.6506, 0.5124], ["O", 0.5485, 0.1552, 0.8716], ["O", 0.0888, 0.6241, 0.5347], ["Si", 0.8441, 0.77, 0.5827], ["O", 0.7313, 0.4955, 0.4979], ["Si", 0.4176, 0.5351, 0.8077], ["O", 0.0972, 0.7752, 0.8254], ["O", 0.5739, 0.6949, 0.8833], ["O", 0.7078, 0.331, 0.7987], ["O", 0.4965, 0.4356, 0.4748], ["Al", 0.615, 0.4931, 0.6174], ["Al", 0.0365, 0.075, 0.9444], ["O", 0.3601, 0.8161, 0.6428], ["O", 0.8065, 0.2629, 0.461], ["O", 0.1235, 0.7925, 0.6741], ["Al", 0.6739, 0.6629, 0.7889], ["O", 0.5797, 0.7477, 0.9638], ["O", 0.8993, 0.9763, 0.9613], ["O", 0.289, 0.0517, 0.8832], ["O", 0.1824, 0.9915, 0.9566], ["O", 0.6858, 0.7089, 0.7355], ["O", 0.8116, 0.6168, 0.8156], ["O", 0.6786, 0.8076, 0.8124], ["O", 0.5304, 0.6856, 0.5179], ["Al", 0.0812, 0.4199, 0.8191], ["O", 0.6155, 0.8848, 0.6764], ["Al", 0.2265, 0.6536, 0.5596], ["Al", 0.7384, 0.8565, 0.7118], ["Al", 0.9776, 0.0315, 0.8567], ["O", 0.514, 0.2746, 0.95], ["O", 0.6951, 0.2362, 0.7103], ["Al", 0.8421, 0.1432, 0.7135], ["O", 0.3004, 0.7534, 0.4717], ["O", 0.8734, 0.7949, 0.6904], ["O", 0.3465, 0.9596, 0.7026], ["Al", 0.3687, 0.4918, 0.7226], ["Al", 0.6039, 0.4006, 0.5136], ["O", 0.3927, 0.1253, 0.8004], ["Al", 0.0041, 0.9065, 0.6948], ["O", 0.7111, 0.5826, 0.6571], ["Al", 0.579, 0.9307, 0.8024], ["O", 0.0093, 0.738, 0.9543], ["O", 0.0605, 0.1913, 0.6047], ["O", 0.6157, 0.624, 0.4378], ["O", 0.1207, 0.3799, 0.5415], ["Al", 0.6473, 0.9563, 0.6238], ["O", 0.9693, 0.9311, 0.4637], ["O", 0.7781, 0.876, 0.6097], ["O", 0.3379, 0.5723, 0.7671], ["O", 0.9948, 0.1541, 0.8968], ["O", 0.9139, 0.4318, 0.5549], ["Si", 0.1179, 0.8849, 0.7917], ["Al", 0.2068, 0.6776, 0.8492], ["Al", 0.9281, 0.8438, 0.9281], ["O", 0.9584, 0.2803, 0.6942], ["O", 0.8573, 0.1424, 0.8368], ["Al", 0.281, 0.3577, 0.5308], ["Al", 0.8911, 0.2613, 0.8747], ["Al", 0.2154, 0.929, 0.9043], ["O", 0.9746, 0.4664, 0.48], ["O", 0.3286, 0.3387, 0.736], ["Al", 0.6711, 0.6818, 0.9253], ["O", 0.2315, 0.1307, 0.7449], ["O", 0.5289, 0.9346, 0.5882], ["Al", 0.3201, 0.2759, 0.7897], ["Al", 0.4405, 0.7667, 0.8691], ["O", 0.4757, 0.9149, 0.8456], ["O", 0.4799, 0.5956, 0.6147], ["O", 0.741, 0.6745, 0.5635], ["O", 0.6915, 0.0921, 0.9545], ["O", 0.4984, 0.9122, 0.7555], ["Al", 0.0432, 0.159, 0.6623], ["Al", 0.3469, 0.0023, 0.7586], ["Si", 0.5997, 0.2207, 0.6654], ["O", 0.1184, 0.018, 0.6771], ["O", 0.3976, 0.3907, 0.8183], ["O", 0.2709, 0.5565, 0.6829], ["O", 0.2733, 0.2975, 0.479], ["Al", 0.8654, 0.6536, 0.6618], ["O", 0.1618, 0.5982, 0.9879], ["O", 0.09, 0.0276, 0.8153], ["O", 0.1505, 0.5316, 0.8472], ["Al", 0.6101, 0.6045, 0.7015], ["O", 0.9106, 0.0544, 0.675], ["Al", 0.8444, 0.4545, 0.7995], ["Al", 0.0933, 0.1494, 0.7764], ["Al", 0.422, 0.8036, 0.5021], ["O", 0.6596, 0.111, 0.6396], ["Al", 0.8138, 0.773, 0.8425], ["Al", 0.3808, 0.8969, 0.5941], ["Al", 0.774, 0.1497, 0.5078], ["Al", 0.3648, 0.6533, 0.6486], ["O", 0.5762, 0.4693, 0.5623], ["O", 0.1243, 0.6173, 0.4414], ["O", 0.3245, 0.5237, 0.5426], ["O", 0.5446, 0.4629, 0.7201], ["O", 0.2797, 0.7873, 0.8891], ["O", 0.0422, 0.9311, 0.898], ["Al", 0.2342, 0.1687, 0.6071], ["O", 0.7936, 0.4629, 0.7399], ["Al", 0.8361, 0.3685, 0.5051]]}, "structure_after_r2scan": {"lattice_angstrom": [[10.88, 0.0, 0.0], [0.0, 10.88, 0.0], [0.0, 0.0, 31.735]], "sites_fractional": [["Si", 0.0283, 0.0139, 0.4268], ["Si", 0.2257, 0.2297, 0.4355], ["Si", 0.0207, 0.5166, 0.4288], ["Si", 0.2328, 0.7174, 0.4281], ["Si", 0.5228, 0.0094, 0.4334], ["Si", 0.728, 0.2156, 0.419], ["Si", 0.5223, 0.5063, 0.4287], ["Si", 0.7249, 0.7248, 0.4253], ["Si", 0.1233, 0.3666, 0.3886], ["Si", 0.374, 0.1222, 0.3926], ["Si", 0.1351, 0.8709, 0.3862], ["Si", 0.374, 0.6107, 0.3868], ["Si", 0.6247, 0.3709, 0.3834], ["Si", 0.8797, 0.1116, 0.3827], ["Si", 0.6229, 0.875, 0.3861], ["Si", 0.8753, 0.6209, 0.3868], ["Si", 0.9977, 0.2493, 0.3428], ["Si", 0.2552, 0.0009, 0.3441], ["Si", 0.0007, 0.7513, 0.3439], ["Si", 0.2463, 0.4928, 0.3433], ["Si", 0.4928, 0.2453, 0.344], ["Si", 0.7487, 0.9937, 0.3414], ["Si", 0.4958, 0.7458, 0.344], ["Si", 0.7512, 0.4981, 0.3423], ["Si", 0.125, 0.125, 0.3], ["Si", 0.375, 0.375, 0.3], ["Si", 0.125, 0.625, 0.3], ["Si", 0.375, 0.875, 0.3], ["Si", 0.625, 0.125, 0.3], ["Si", 0.875, 0.375, 0.3], ["Si", 0.625, 0.625, 0.3], ["Si", 0.875, 0.875, 0.3], ["Si", 0.0, 0.0, 0.2571], ["Si", 0.25, 0.25, 0.2571], ["Si", 0.0, 0.5, 0.2571], ["Si", 0.25, 0.75, 0.2571], ["Si", 0.5, 0.0, 0.2571], ["Si", 0.75, 0.25, 0.2571], ["Si", 0.5, 0.5, 0.2571], ["Si", 0.75, 0.75, 0.2571], ["Si", 0.125, 0.375, 0.2143], ["Si", 0.375, 0.125, 0.2143], ["Si", 0.125, 0.875, 0.2143], ["Si", 0.375, 0.625, 0.2143], ["Si", 0.625, 0.375, 0.2143], ["Si", 0.875, 0.125, 0.2143], ["Si", 0.625, 0.875, 0.2143], ["Si", 0.875, 0.625, 0.2143], ["Si", 0.0, 0.25, 0.1714], ["Si", 0.25, 0.0, 0.1714], ["Si", 0.0, 0.75, 0.1714], ["Si", 0.25, 0.5, 0.1714], ["Si", 0.5, 0.25, 0.1714], ["Si", 0.75, 0.0, 0.1714], ["Si", 0.5, 0.75, 0.1714], ["Si", 0.75, 0.5, 0.1714], ["Si", 0.125, 0.125, 0.1286], ["Si", 0.375, 0.375, 0.1286], ["Si", 0.125, 0.625, 0.1286], ["Si", 0.375, 0.875, 0.1286], ["Si", 0.625, 0.125, 0.1286], ["Si", 0.875, 0.375, 0.1286], ["Si", 0.625, 0.625, 0.1286], ["Si", 0.875, 0.875, 0.1286], ["Si", 0.9972, 0.0002, 0.084], ["Si", 0.2491, 0.2464, 0.0859], ["Si", 0.995, 0.5042, 0.0886], ["Si", 0.2519, 0.7508, 0.0878], ["Si", 0.5003, 0.0108, 0.0824], ["Si", 0.7379, 0.2575, 0.0849], ["Si", 0.5041, 0.5042, 0.0856], ["Si", 0.7512, 0.7544, 0.0826], ["Si", 0.1236, 0.3818, 0.0495], ["Si", 0.3691, 0.136, 0.0362], ["Si", 0.1257, 0.8651, 0.0432], ["Si", 0.3888, 0.6419, 0.0454], ["Si", 0.6209, 0.387, 0.0375], ["Si", 0.8694, 0.1379, 0.0444], ["Si", 0.6391, 0.8968, 0.039], ["Si", 0.8807, 0.6223, 0.041], ["Si", 0.9793, 0.2852, 0.007], ["Si", 0.2631, 0.9716, 0.0004], ["Si", 0.0494, 0.6984, 0.001], ["Si", 0.2569, 0.5068, 0.0126], ["Si", 0.456, 0.3056, 0.9953], ["Si", 0.7665, 0.0274, 0.9908], ["Si", 0.4898, 0.7912, 0.0013], ["Si", 0.7762, 0.4883, 0.9944], ["O", 0.8719, 0.914, 0.8283], ["O", 0.9104, 0.2189, 0.5248], ["O", 0.1485, 0.2778, 0.8029], ["O", 0.9818, 0.554, 0.6813], ["O", 0.7282, 0.267, 0.8873], ["O", 0.6561, 0.065, 0.8043], ["O", 0.4576, 0.1953, 0.6826], ["O", 0.8795, 0.3791, 0.9833], ["O", 0.8, 0.7692, 0.8985], ["O", 0.752, 0.0003, 0.5083], ["Al", 0.4089, 0.0672, 0.8526], ["Al", 0.6696, 0.2011, 0.8361], ["O", 0.9883, 0.4476, 0.7699], ["O", 0.7677, 0.9872, 0.7389], ["Al", 0.8172, 0.0343, 0.7903], ["O", 0.4623, 0.6868, 0.6934], ["O", 0.9213, 0.8277, 0.5441], ["O", 0.7685, 0.7586, 0.4753], ["Al", 0.3055, 0.209, 0.6999], ["Al", 0.8584, 0.8888, 0.4992], ["Al", 0.1216, 0.6322, 0.6605], ["O", 0.3746, 0.8799, 0.9833], ["O", 0.733, 0.5542, 0.9508], ["O", 0.685, 0.2754, 0.5257], ["O", 0.2117, 0.6392, 0.6129], ["O", 0.0515, 0.2024, 0.9731], ["O", 0.2531, 0.8891, 0.7812], ["O", 0.3333, 0.7834, 0.5529], ["Al", 0.4637, 0.8562, 0.6986], ["O", 0.264, 0.0082, 0.6092], ["O", 0.9251, 0.1421, 0.7606], ["Al", 0.4629, 0.5895, 0.5567], ["Al", 0.939, 0.4287, 0.7167], ["O", 0.2041, 0.2246, 0.6586], ["Si", 0.0251, 0.4964, 0.5273], ["Al", 0.6128, 0.1955, 0.9202], ["O", 0.6043, 0.3523, 0.6404], ["O", 0.3468, 0.4098, 0.9868], ["O", 0.1213, 0.1221, 0.4453], ["Al", 0.9984, 0.2826, 0.5628], ["O", 0.4799, 0.9354, 0.4758], ["O", 0.9252, 0.6857, 0.613], ["O", 0.6253, 0.1224, 0.4423], ["O", 0.3611, 0.6437, 0.8378], ["O", 0.0232, 0.8934, 0.7486], ["O", 0.3052, 0.2544, 0.5692], ["Al", 0.2287, 0.9193, 0.6604], ["Al", 0.6537, 0.3655, 0.743], ["O", 0.553, 0.5584, 0.7967], ["O", 0.9246, 0.3831, 0.8421], ["Al", 0.691, 0.6526, 0.5107], ["O", 0.5399, 0.1518, 0.8708], ["O", 0.0833, 0.6261, 0.534], ["Si", 0.8404, 0.7716, 0.5816], ["O", 0.7287, 0.4969, 0.4976], ["Si", 0.4083, 0.5339, 0.8057], ["O", 0.0895, 0.773, 0.8229], ["O", 0.5664, 0.6909, 0.8819], ["O", 0.698, 0.3288, 0.7973], ["O", 0.4937, 0.4396, 0.4743], ["Al", 0.6087, 0.4933, 0.6163], ["Al", 0.0297, 0.0736, 0.9439], ["O", 0.3546, 0.8176, 0.6416], ["O", 0.805, 0.2646, 0.46], ["O", 0.1181, 0.7915, 0.6729], ["Al", 0.6657, 0.6615, 0.7872], ["O", 0.5695, 0.7452, 0.9622], ["O", 0.8917, 0.9744, 0.9602], ["O", 0.2797, 0.047, 0.8815], ["O", 0.1752, 0.9884, 0.9558], ["O", 0.678, 0.7089, 0.7339], ["O", 0.8022, 0.6145, 0.8143], ["O", 0.6697, 0.8058, 0.8107], ["O", 0.5278, 0.6876, 0.5175], ["Al", 0.0722, 0.418, 0.8175], ["O", 0.6085, 0.8865, 0.6749], ["Al", 0.222, 0.655, 0.5581], ["Al", 0.7309, 0.8562, 0.7103], ["Al", 0.9694, 0.0264, 0.8557], ["O", 0.5073, 0.2735, 0.9492], ["O", 0.687, 0.2351, 0.7093], ["Al", 0.8336, 0.1419, 0.7124], ["O", 0.2975, 0.7553, 0.4717], ["O", 0.8661, 0.7943, 0.6891], ["O", 0.3386, 0.9627, 0.7006], ["Al", 0.3602, 0.4889, 0.7208], ["Al", 0.6013, 0.402, 0.5127], ["O", 0.3834, 0.1236, 0.7992], ["Al", 0.9968, 0.9049, 0.6928], ["O", 0.7033, 0.5837, 0.6557], ["Al", 0.5701, 0.9288, 0.8008], ["O", 0.001, 0.736, 0.9548], ["O", 0.0539, 0.1928, 0.6034], ["O", 0.6141, 0.627, 0.4383], ["O", 0.117, 0.3816, 0.5402], ["Al", 0.6427, 0.9576, 0.6224], ["O", 0.9674, 0.9357, 0.4639], ["O", 0.773, 0.8757, 0.6093], ["O", 0.3272, 0.5692, 0.7652], ["O", 0.9869, 0.1489, 0.8955], ["O", 0.9105, 0.4334, 0.5539], ["Si", 0.1089, 0.8832, 0.7895], ["Al", 0.1987, 0.6764, 0.8473], ["Al", 0.9205, 0.8401, 0.9276], ["O", 0.9508, 0.2799, 0.6927], ["O", 0.8486, 0.1383, 0.8357], ["Al", 0.2769, 0.3588, 0.5297], ["Al", 0.8836, 0.2567, 0.8734], ["Al", 0.2067, 0.925, 0.9035], ["O", 0.9718, 0.4679, 0.4787], ["O", 0.3207, 0.3357, 0.7349], ["Al", 0.6622, 0.6777, 0.9246], ["O", 0.2219, 0.129, 0.7434], ["O", 0.5238, 0.9365, 0.5874], ["Al", 0.3112, 0.2743, 0.7886], ["Al", 0.4329, 0.7636, 0.8679], ["O", 0.4669, 0.9122, 0.844], ["O", 0.4741, 0.5957, 0.6137], ["O", 0.7388, 0.6765, 0.5618], ["O", 0.6848, 0.0908, 0.9542], ["O", 0.4891, 0.9127, 0.7538], ["Al", 0.0343, 0.1583, 0.6607], ["Al", 0.338, 0.0012, 0.7569], ["Si", 0.5937, 0.2211, 0.6641], ["O", 0.1095, 0.0164, 0.6743], ["O", 0.3878, 0.3899, 0.817], ["O", 0.2645, 0.5556, 0.6811], ["O", 0.2698, 0.2974, 0.4785], ["Al", 0.8581, 0.6535, 0.6605], ["O", 0.1582, 0.5986, 0.9881], ["O", 0.0808, 0.0248, 0.8136], ["O", 0.1415, 0.5308, 0.8452], ["Al", 0.601, 0.6057, 0.6999], ["O", 0.9022, 0.0536, 0.674], ["Al", 0.8353, 0.4519, 0.7981], ["Al", 0.0841, 0.1476, 0.7751], ["Al", 0.4205, 0.8054, 0.5009], ["O", 0.6543, 0.1118, 0.6384], ["Al", 0.8028, 0.7706, 0.8418], ["Al", 0.3759, 0.8984, 0.5927], ["Al", 0.7704, 0.1516, 0.5063], ["Al", 0.3578, 0.6542, 0.647], ["O", 0.5717, 0.4701, 0.5615], ["O", 0.1227, 0.6195, 0.4415], ["O", 0.3198, 0.5247, 0.542], ["O", 0.5353, 0.4634, 0.7182], ["O", 0.2712, 0.7837, 0.8875], ["O", 0.0341, 0.9258, 0.8968], ["Al", 0.2273, 0.1698, 0.6059], ["O", 0.7848, 0.4614, 0.7385], ["Al", 0.833, 0.3695, 0.5039]]}, "definitions": "The barrier for holes is the channel's valence edge less the insulator's, and that for electrons is the insulator's conduction edge less the channel's. By our own rule, the glass's valence edge passes over one filled level for every 20 anions, which in oxides usually puts it 0.2 to 0.7 eV under the highest, and with nitrogen can put it further. Its conduction edge passes over up to as many empty levels that are spread over fewer than ten atoms.", "run_times": ["r²SCAN and HSE06 on the channel's crystal in our DFT code (8 atoms): 26 s on 16 vCPUs (Intel Xeon).", "melt, quench and vibrations of the glass with PET-MAD, 6 runs (125 atoms): 2,697 to 4,099 s each on 4 vCPUs (AMD EPYC).", "r²SCAN relaxation of the glass in our DFT code, 6 runs (125 atoms): 99 to 333 s each on 16 vCPUs (AMD EPYC, Intel Xeon).", "levels of the glass in our DFT code, once with HSE06 and twice with dielectric-dependent PBE0, 6 runs (125 atoms): 133 to 356 s each on 16 vCPUs (AMD EPYC, Intel Xeon).", "melt and quench of the insulator on the channel with PET-MAD, 10 runs (239 atoms): 725 to 1,711 s each on 16 vCPUs (AMD EPYC, Intel Xeon).", "r²SCAN relaxation of the stack in our DFT code, 10 runs (239 atoms): 59 to 265 s each on 16 vCPUs (AMD EPYC, Intel Xeon)."]}